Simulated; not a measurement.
{"formula": "Y3Si4", "space_group": "Cmcm", "property": "Bader charges", "method": {"name": "r²SCAN, with Bader's analysis of the density", "program": "our DFT code", "known_error": "In our tests on over 100 crystals, our DFT code's and VASP's mean charges of an element differed by 0.01 e in the median, and by about 0.3 e at most, in perchlorates, where our DFT code's match a calculation with all the electrons."}, "notes": ["Sites are numbered by element in the order of the structure's list, and are given only where an element's atoms differ by 0.05 e or more.", "A Bader charge is not an oxidation state: in a salt it's usually smaller, and in an alloy it also counts how the atoms share the space.", "Our own script averages the atoms' charges, and gives any maximum of the density on a bond between two like atoms of a non-metal or metalloid to those atoms.", "Electrons between the atoms, as in an electride, count as an atom's unless the density has a maximum there."], "values": {"mean_charges_e": {"Y": 1.56, "Si": -1.17}, "charges_of_unlike_sites_e": {"Si1": -0.73, "Si2": -1.38, "Si3": -1.29}, "mean_basin_volumes_Å3": {"Y": 16.0, "Si": 24.0}}, "structure": {"cell": {"a": 3.995, "b": 10.528, "c": 13.698}, "sites": [["Y", "4c", 0, 0.024, 0.25], ["Y", "8f", 0, 0.3184, 0.0983], ["Si", "4a", 0, 0, 0], ["Si", "4c", 0, 0.7443, 0.25], ["Si", "8f", 0, 0.3938, 0.6068]], "relaxed_in": "r²SCAN", "starting_structure": "a calculated one, made by putting other elements into a structure from the Materials Project or the Crystallography Open Database and relaxing it with the learned potential PET-OMat"}, "ground_state": {"method": "r²SCAN", "program": "our DFT code", "energy_above_hull_meV_per_atom": 43, "magnetic_order": "none"}, "run_times": {"this_property": ["Our DFT code, r²SCAN single point with Bader charges (14 atoms, 300 k-points): 12 s on 16 vCPUs (AMD EPYC)."]}}